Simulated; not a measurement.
{"formula": "V2Br3Cl", "space_group": "C2/m", "property": "electric field gradients and quadrupole couplings", "method": {"name": "r²SCAN+U+rVV10 (U = 1 eV on V)", "program": "dft", "known_error": "In our tests on 74 crystals, none a known magnet or with a U, 83 quadrupole couplings lay typically 10% from the measured ones, but small ones can be far off, and in four salts with nearly degenerate d orbitals Fe's Mössbauer splittings were mostly 1.6 to 3 times too large."}, "notes": ["The gradients are for atoms at rest. Vzz is the tensor's principal value of largest size. A coupling is the size of eQVzz/h, for the isotope's tabulated quadrupole moment Q (Stone, IAEA, INDC(NDS)-0833, 2021). A site's number counts its element's sites in the structure's order.", "The gradients are those of the magnetic state, whose order, uneven filling of the orbitals or slight distortion can give a site a gradient or an asymmetry that the structure's symmetry forbids. Where it makes a site's atoms differ, the largest is given. An NQR line leaves out the hyperfine field of that order, which would split it.", "The remaining notes are on the crystal's structure and ground state.", "A non-collinear magnetic order, of which none was calculated, may be lower.", "In our tests on five chlorides and bromides, the gap in r²SCAN with a U was up to 1.5 eV too narrow.", "r²SCAN+U+rVV10 can choose the wrong magnetic order, or give one to a crystal that really has none."], "caution": "Some of these results are doubtful; see the notes after them.", "structure": {"cell": {"a": 16.271, "b": 3.765, "c": 12.76, "beta": 130.21}, "sites": [["V", "4i", 0.2488, 0, 0.1264], ["V", "4i", 0.252, 0, 0.6277], ["Br", "4i", 0.1244, 0, 0.1906], ["Br", "4i", 0.3721, 0, 0.554], ["Br", "4i", 0.3718, 0, 0.0599], ["Cl", "4i", 0.1444, 0, 0.7053]], "relaxed_in": "r²SCAN+U+rVV10 (U = 1 eV on V)", "starting_structure": "a calculated one from the Alexandria database"}, "values": {"sites": {"V1": {"Vzz_1e21_V_per_m2": 0.43, "asymmetry": 0.41, "isotope": "51V", "quadrupole_coupling_size_MHz": 0.545, "highest_NQR_line_MHz": 0.115}, "V2": {"Vzz_1e21_V_per_m2": 0.25, "asymmetry": 0.93, "isotope": "51V", "quadrupole_coupling_size_MHz": 0.314, "highest_NQR_line_MHz": 0.061}, "Br1": {"Vzz_1e21_V_per_m2": -1.7, "asymmetry": 0.82, "isotope": "79Br", "quadrupole_coupling_size_MHz": 12.7, "highest_NQR_line_MHz": 7.02}, "Br2": {"Vzz_1e21_V_per_m2": -1.68, "asymmetry": 0.67, "isotope": "79Br", "quadrupole_coupling_size_MHz": 12.6, "highest_NQR_line_MHz": 6.74}, "Br3": {"Vzz_1e21_V_per_m2": -2.71, "asymmetry": 0.0, "isotope": "79Br", "quadrupole_coupling_size_MHz": 20.3, "highest_NQR_line_MHz": 10.1}, "Cl": {"Vzz_1e21_V_per_m2": -3.02, "asymmetry": 0.48, "Vzz_axis": "at 64° to its shortest bond (to V)", "isotope": "35Cl", "quadrupole_coupling_size_MHz": 5.96, "highest_NQR_line_MHz": 3.09}}}, "ground_state": {"method": "r²SCAN+U+rVV10", "program": "dft", "energy_above_hull_meV_per_atom": 6, "magnetic_order": "antiferromagnetic"}, "notes_on_the_results": {"notes": ["By Löwdin's projections, Cl's p orbital along the axis of Vzz holds 1.88 electrons, and the two across it 1.82 each on average. These counts move charge from anions to cations, so they compare only between sites with like neighbours, and to about 0.03 electron. In our tests an imbalance of under 0.2 electron followed the gradient poorly.", "Where the asymmetry is near 1, Vzz's sign and axis say little."]}, "run_times": {"this_property": ["r²SCAN+U+rVV10 single point with electric field gradients (12 atoms, 135 k-points, spin-polarised): 69 s on 16 vCPUs (Intel Xeon).", "r²SCAN+U+rVV10 single point (12 atoms, 135 k-points, spin-polarised): 68 s on 16 vCPUs (Intel Xeon).", "Together these used 37 vCPU-minutes."]}}